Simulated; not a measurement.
{"formula": "YNiC2", "space_group": "Amm2", "property": "relaxed structure and ground state", "method": {"name": "RPBE", "program": "dft", "in_general": "The crystal is relaxed with density functional theory in a plane-wave PAW code, using RPBE, a GGA functional, with spin. DFT starts from a learned potential's guess (PET-MAD or PET-OMat) where that lies near the starting structure, and from the starting structure too where the guess goes far. A few collinear magnetic orders are tried wherever a moment survives, and the relaxation keeps the starting symmetry unless such an order lowers it. All this is at 0 K, for perfectly ordered crystals, without zero-point energy, spin–orbit coupling, a Hubbard U or long-range dispersion forces."}, "structure": {"cell": {"a": 3.647, "b": 4.544, "c": 6.05}, "sites": [["Y", "2a", 0, 0, 0], ["Ni", "2b", 0.5, 0, 0.3884], ["C", "4e", 0.5, 0.1513, 0.7002]], "relaxed_in": "RPBE", "starting_structure": "a calculated one from the Materials Project", "before_relaxation": {"space_group": "Amm2", "cell": {"a": 3.611, "b": 4.486, "c": 5.982}, "sites": [["Y", "2a", 0, 0, 0], ["Ni", "2b", 0.5, 0, 0.3897], ["C", "4e", 0.5, 0.1526, 0.6999]]}}, "values": {"volume_Å3_per_atom": 12.53, "density_g_per_cm3": 5.69, "formation_energy_eV_per_atom": -0.303, "band_gap_eV": 0.0, "magnetic_order": "none"}, "notes_on_the_results": {"notes": ["Relaxed YNiC₂: space group Amm2, 4 atoms in the primitive cell, 12.53 Å³ per atom, 5.69 g/cm³", "Neighbours: Y has 8 C (4 at 2.66 and 4 at 2.70 Å) and 6 Ni (2 at 2.97 and 4 at 2.99 Å). Ni has 4 C (2 at 1.95 and 2 at 2.01 Å) and 6 Y (2 at 2.97 and 4 at 2.99 Å). C has 1 C at 1.38 Å, 2 Ni at 1.95 and 2.01 Å and 4 Y (2 at 2.66 and 2 at 2.70 Å). The shortest Y–Y distance is 3.65 Å and Ni–Ni 3.65 Å.", "Formation energy: −0.303 eV per atom, from hcp Y (space group P6_3/mmc), ferromagnetic fcc Ni (space group Fm-3m) and graphite (space group P6_3/mmc).", "Magnetism: no moments. No lower state came from starting with parallel spins.", "Band gap (RPBE): none, so it is a metal. The density of states at the Fermi level, averaged over about 0.1 eV, is 0.31 per eV per atom."]}, "run_times": {"this_calculation": ["RPBE single point, 4 runs (4 atoms): from 4 s (640 k-points, light settings) to 16 s (640 k-points, spin-polarised, light settings) on 4 vCPUs, summing to 31 s.", "RPBE relaxation (4 atoms, 800 k-points, 6 steps): 9 s on 4 vCPUs (AMD EPYC).", "RPBE relaxation (4 atoms, 4,050 k-points, 5 steps): 10 s on 16 vCPUs (AMD EPYC).", "RPBE single point with band energies (4 atoms, 972 k-points, bands at 662 k-points): 37 s on 4 vCPUs (Intel Xeon).", "Together these used 7.8 vCPU-minutes."]}}